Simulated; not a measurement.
{"material": "amorphous Hf₀.₆La₀.₄O₁.₈ on monolayer WSe₂", "family": "amorphous insulators on monolayer channels", "design": {"channel": "WSe2", "host": "Hf", "guest": "La", "share": 0.4, "nitrogen": 0}, "what": "one periodic stack of amorphous Hf₀.₆La₀.₄O₁.₈ and monolayer WSe₂, with two interfaces", "formula": "Hf24La16W12H8O76Se24", "method": "A stack is periodic, with one perfect trigonal prismatic sheet of 12 formula units between the two faces of a film of the insulator. The film was melted and quenched alone by the learned potential PET-MAD, with every mass set to 25 u, and four hydrogens on each face, which extra anions balance (two H₂O in an oxide). Restraints kept it within 21 Å, the anions apart, and each hydrogen on an anion near its face. That potential, with D3's dispersion, laid the sheet on the film and set the stack's height. Then r²SCAN+rVV10 relaxed its atoms for up to about eight steps at Γ, and r²SCAN at one other k-point lined up the sheet and the film's middle by the potentials at their atoms. The insulator's edges are medians over 6 cells of the glass alone, which PET-MAD quenched and r²SCAN relaxed. They are from PBE0 with 1/ε∞ of exact exchange, in one snapshot of PET-MAD's zero-point and 300 K vibrations. The sheet is cut from the 2H crystal, as r²SCAN+rVV10 relaxes that. Its edges are the free sheet's in HSE06, each moved as spin–orbit coupling moves r²SCAN's. The code is our DFT code, but for the crystal, the spin–orbit shifts and the glass's ε∞, which are VASP's.", "check_against_measurements": {"summary": "This method failed its check, against 20 barriers for holes by photoemission on MoS₂ and WS₂ of one or more layers. A change of insulator was 1.31 eV off (root mean square), where 0.5 was allowed and predicting no change gives 1.28. The values were 1.0 eV off, and the worst, one each of TiO₂ and ZnO, 2.5 eV. Three changes of channel on silica were 0.95 eV off, against 0.57. Six conduction edges by internal photoemission were from 0.4 eV too low to 1.4 eV too high. These figures are from before hydrogen was tethered to the anions in the melt. The channel's gap, which the barrier for electrons subtracts, is unchecked, as are the density, the permittivity and the bonds.", "properties": {}}, "caveats": ["The barriers rest on the dipoles of the film's faces, which the potential and the assumed amount of hydrogen set, and the standard errors leave that out. The potential feels no long-range field, and nothing keeps a film unpolarised. So a stack's barriers are for the film's middle, between faces whose own can differ by 2 eV. An insulator that is grown on a sheet may meet it quite differently, and its screening of the sheet's gap isn't included.", "A stack has a gap if r²SCAN gives it over 0.3 eV at its one k-point. The others are averaged in, and the mean is unsound if they are the majority.", "By our own rule, a cell is partly crystallised if its cations' strongest Bragg peak is over half a perfect crystal's. Glassy ones have 0.15 to 0.4 of it, and some lie between.", "The hybrid's gaps of these glasses can miss those of real films by about 2 eV either way. Silica's is 9.9 eV against a measured 8.9 (Afanas'ev and Stesmans, 2000).", "The quick quench leaves defects in some films, such as molecules of water, or silicon with under four anions."], "this_stack": {"electron_barrier_ev": 2.621, "hole_barrier_ev": 1.449, "r2scan_gap_at_one_k_point_ev": 2.229}, "mean_of_all_stacks": {"electron_barrier_ev": 2.407, "hole_barrier_ev": 1.665, "percent_with_a_gap": 100.0}, "partly_crystallised": false, "strongest_bragg_peak_of_the_cations": 0.242, "closest_pair_across_without_hydrogen": {"atoms": "Se–O", "angstrom": 3.09}, "hydrogens_on_no_anion": 0, "quench_ps": 14.7, "structure_from_learned_potential": {"lattice_angstrom": [[11.424, 0.0, 0.0], [-5.712, 9.894, 0.0], [0.0, 0.0, 24.459]], "sites_fractional": [["W", 0.1526, 0.6653, 0.0561], ["Se", 0.8199, 0.3287, 0.9886], ["Se", 0.818, 0.3323, 0.1201], ["W", 0.319, 0.9969, 0.0558], ["Se", 0.9879, 0.6657, 0.9867], ["Se", 0.9851, 0.664, 0.1236], ["W", 0.1525, 0.1631, 0.0561], ["Se", 0.8193, 0.8309, 0.9872], ["Se", 0.8197, 0.8305, 0.124], ["W", 0.3199, 0.4986, 0.0565], ["Se", 0.985, 0.1622, 0.9883], ["Se", 0.9859, 0.1642, 0.1237], ["W", 0.4852, 0.8303, 0.0565], ["Se", 0.1542, 0.4995, 0.9885], ["Se", 0.1523, 0.498, 0.1241], ["W", 0.4867, 0.3309, 0.0558], ["Se", 0.153, 0.9976, 0.9876], ["Se", 0.1519, 0.9964, 0.1234], ["W", 0.6529, 0.6648, 0.0556], ["Se", 0.3193, 0.3312, 0.989], ["Se", 0.3196, 0.3304, 0.1239], ["W", 0.8186, 0.996, 0.0561], ["Se", 0.4857, 0.6647, 0.9881], ["Se", 0.4866, 0.6641, 0.1244], ["W", 0.6495, 0.1614, 0.0556], ["Se", 0.3197, 0.8307, 0.9882], ["Se", 0.3186, 0.8308, 0.1244], ["W", 0.82, 0.501, 0.0545], ["Se", 0.4849, 0.1635, 0.9876], ["Se", 0.4855, 0.1642, 0.1238], ["W", 0.9858, 0.8303, 0.0552], ["Se", 0.6514, 0.498, 0.9872], ["Se", 0.6536, 0.4982, 0.1233], ["W", 0.9884, 0.3315, 0.0558], ["Se", 0.6515, 0.9955, 0.9883], ["Se", 0.6526, 0.9978, 0.1243], ["O", 0.8997, 0.6689, 0.3715], ["Hf", 0.1756, 0.7445, 0.8066], ["O", 0.3398, 0.5018, 0.7078], ["O", 0.7869, 0.0614, 0.7938], ["La", 0.8987, 0.4411, 0.3242], ["O", 0.7081, 0.5904, 0.6006], ["O", 0.2695, 0.7454, 0.7339], ["La", 0.732, 0.9733, 0.6975], ["O", 0.2078, 0.7543, 0.289], ["La", 0.9142, 0.2983, 0.8342], ["O", 0.1247, 0.0015, 0.3645], ["O", 0.5873, 0.7302, 0.656], ["Hf", 0.814, 0.9239, 0.8275], ["O", 0.475, 0.8375, 0.5133], ["O", 0.9171, 0.6036, 0.5117], ["Hf", 0.2971, 0.1104, 0.6071], ["O", 0.528, 0.3603, 0.3976], ["O", 0.618, 0.6556, 0.3888], ["Hf", 0.3975, 0.8594, 0.5837], ["O", 0.6464, 0.8642, 0.869], ["O", 0.2487, 0.077, 0.2556], ["O", 0.771, 0.1864, 0.6758], ["O", 0.1295, 0.3279, 0.8777], ["O", 0.9105, 0.6292, 0.7272], ["La", 0.8514, 0.1049, 0.26], ["O", 0.6562, 0.4456, 0.5097], ["Hf", 0.5334, 0.9222, 0.8246], ["O", 0.0009, 0.4781, 0.41], ["Hf", 0.4461, 0.4826, 0.3953], ["O", 0.6871, 0.2776, 0.3341], ["O", 0.9889, 0.5605, 0.6094], ["O", 0.2129, 0.9218, 0.7724], ["O", 0.7704, 0.9795, 0.5949], ["O", 0.0852, 0.3766, 0.642], ["O", 0.2252, 0.738, 0.4083], ["O", 0.3356, 0.3654, 0.3328], ["O", 0.3442, 0.5882, 0.4165], ["O", 0.4998, 0.0482, 0.7698], ["O", 0.2926, 0.4948, 0.5513], ["O", 0.7906, 0.3485, 0.7745], ["O", 0.0883, 0.1777, 0.2698], ["Hf", 0.1377, 0.3175, 0.3306], ["O", 0.7589, 0.2856, 0.5645], ["La", 0.0757, 0.0426, 0.4594], ["O", 0.8172, 0.8826, 0.3011], ["O", 0.5759, 0.6782, 0.5305], ["La", 0.7743, 0.6623, 0.4555], ["O", 0.668, 0.5026, 0.7858], ["La", 0.5666, 0.269, 0.8058], ["O", 0.0995, 0.8305, 0.4748], ["O", 0.3588, 0.2586, 0.8564], ["Hf", 0.7919, 0.4718, 0.5699], ["O", 0.3113, 0.1344, 0.4485], ["O", 0.7971, 0.2044, 0.4314], ["O", 0.867, 0.8293, 0.5272], ["O", 0.4325, 0.0181, 0.3666], ["Hf", 0.6357, 0.1961, 0.631], ["Hf", 0.7318, 0.7871, 0.5868], ["O", 0.8913, 0.3278, 0.2403], ["O", 0.0383, 0.439, 0.5109], ["O", 0.6236, 0.1209, 0.8638], ["Hf", 0.6351, 0.1131, 0.3762], ["O", 0.4294, 0.4474, 0.4762], ["O", 0.2444, 0.2005, 0.7503], ["Hf", 0.2905, 0.6838, 0.3425], ["Hf", 0.1866, 0.308, 0.7012], ["O", 0.4764, 0.7394, 0.3221], ["La", 0.0021, 0.1507, 0.5936], ["O", 0.1241, 0.2689, 0.4106], ["Hf", 0.988, 0.3079, 0.4469], ["O", 0.1239, 0.0486, 0.562], ["La", 0.4681, 0.4534, 0.5753], ["O", 0.0875, 0.3026, 0.7739], ["O", 0.4711, 0.9045, 0.6653], ["O", 0.018, 0.0374, 0.8346], ["O", 0.44, 0.2395, 0.556], ["O", 0.0049, 0.1107, 0.687], ["O", 0.8031, 0.8297, 0.7598], ["O", 0.2867, 0.9387, 0.564], ["O", 0.0371, 0.536, 0.8016], ["Hf", 0.502, 0.2791, 0.4721], ["O", 0.6224, 0.9331, 0.4183], ["Hf", 0.9467, 0.8509, 0.3457], ["O", 0.5587, 0.1431, 0.4602], ["La", 0.9287, 0.4332, 0.6958], ["Hf", 0.4087, 0.6986, 0.6974], ["La", 0.7096, 0.614, 0.7007], ["O", 0.2666, 0.2634, 0.6328], ["O", 0.719, 0.3982, 0.6517], ["Hf", 0.3961, 0.6357, 0.4947], ["O", 0.2959, 0.6763, 0.6259], ["Hf", 0.8643, 0.5614, 0.806], ["O", 0.9377, 0.2498, 0.3338], ["Hf", 0.1407, 0.5224, 0.5822], ["Hf", 0.174, 0.2174, 0.8222], ["O", 0.0018, 0.7363, 0.8362], ["La", 0.3543, 0.1584, 0.3394], ["Hf", 0.075, 0.6307, 0.464], ["O", 0.448, 0.1383, 0.6657], ["O", 0.5568, 0.0453, 0.5767], ["O", 0.8797, 0.8263, 0.6462], ["O", 0.9548, 0.1537, 0.5006], ["La", 0.3378, 0.9389, 0.4559], ["La", 0.0371, 0.9348, 0.7261], ["O", 0.1944, 0.9443, 0.6618], ["O", 0.3444, 0.8124, 0.8493], ["O", 0.2274, 0.6849, 0.5219], ["Hf", 0.6562, 0.8427, 0.3562], ["O", 0.8644, 0.8832, 0.4094], ["O", 0.6745, 0.0139, 0.3163], ["La", 0.039, 0.8065, 0.5743], ["O", 0.1668, 0.4994, 0.3161], ["O", 0.5378, 0.8173, 0.7587], ["O", 0.781, 0.4189, 0.8717], ["Hf", 0.3531, 0.9575, 0.7131], ["La", 0.6976, 0.0532, 0.5057], ["H", 0.2356, 0.8468, 0.2804], ["H", 0.2792, 0.079, 0.2189], ["H", 0.1478, 0.1394, 0.2588], ["H", 0.8671, 0.3519, 0.2061], ["H", 0.7752, 0.4451, 0.9086], ["H", 0.624, 0.1245, 0.9032], ["H", 0.1509, 0.336, 0.9161], ["H", 0.373, 0.287, 0.8942]]}, "structure_after_r2scan": {"lattice_angstrom": [[11.424, 0.0, 0.0], [-5.712, 9.894, 0.0], [0.0, 0.0, 24.459]], "sites_fractional": [["W", 0.0865, 0.6092, 0.0607], ["Se", 0.7525, 0.2745, 0.9929], ["Se", 0.7508, 0.274, 0.1274], ["W", 0.2515, 0.9414, 0.0603], ["Se", 0.9204, 0.6105, 0.9925], ["Se", 0.919, 0.6089, 0.1289], ["W", 0.0861, 0.1082, 0.0604], ["Se", 0.7529, 0.7762, 0.9915], ["Se", 0.7517, 0.7753, 0.1286], ["W", 0.2531, 0.4423, 0.0598], ["Se", 0.9191, 0.1084, 0.9919], ["Se", 0.919, 0.1086, 0.1285], ["W", 0.4188, 0.7752, 0.0601], ["Se", 0.0854, 0.4436, 0.9922], ["Se", 0.088, 0.4425, 0.1286], ["W", 0.42, 0.2755, 0.0604], ["Se", 0.0854, 0.942, 0.9917], ["Se", 0.0851, 0.9415, 0.1288], ["W", 0.586, 0.6091, 0.0598], ["Se", 0.2532, 0.2742, 0.9924], ["Se", 0.2532, 0.276, 0.1286], ["W", 0.7516, 0.9417, 0.06], ["Se", 0.4195, 0.6095, 0.9913], ["Se", 0.4191, 0.6084, 0.1284], ["W", 0.5841, 0.1064, 0.0601], ["Se", 0.252, 0.7753, 0.9918], ["Se", 0.2527, 0.7756, 0.129], ["W", 0.7522, 0.4429, 0.0602], ["Se", 0.4183, 0.1078, 0.9917], ["Se", 0.4189, 0.1082, 0.1284], ["W", 0.9188, 0.7761, 0.0604], ["Se", 0.586, 0.4423, 0.9915], ["Se", 0.586, 0.4429, 0.1285], ["W", 0.9206, 0.2761, 0.0604], ["Se", 0.5849, 0.9409, 0.9915], ["Se", 0.5853, 0.9412, 0.1288], ["O", 0.9126, 0.686, 0.3586], ["Hf", 0.1952, 0.7578, 0.8065], ["O", 0.3651, 0.5179, 0.7088], ["O", 0.8039, 0.075, 0.7906], ["La", 0.9429, 0.4936, 0.3219], ["O", 0.7105, 0.5965, 0.596], ["O", 0.2914, 0.76, 0.7346], ["La", 0.7477, 0.9881, 0.6938], ["O", 0.1989, 0.7527, 0.3077], ["La", 0.9295, 0.3069, 0.8296], ["O", 0.1327, 0.0197, 0.363], ["O", 0.6081, 0.746, 0.6531], ["Hf", 0.8282, 0.9341, 0.8224], ["O", 0.4732, 0.8504, 0.5154], ["O", 0.937, 0.6228, 0.5128], ["Hf", 0.3227, 0.1366, 0.6062], ["O", 0.5482, 0.3491, 0.392], ["O", 0.6414, 0.6611, 0.3823], ["Hf", 0.4062, 0.8757, 0.5858], ["O", 0.6698, 0.8844, 0.8691], ["O", 0.2379, 0.0742, 0.2532], ["O", 0.7935, 0.2057, 0.6732], ["O", 0.1279, 0.3131, 0.8817], ["O", 0.9297, 0.6474, 0.7275], ["La", 0.8626, 0.1446, 0.2705], ["O", 0.6871, 0.4607, 0.5016], ["Hf", 0.5527, 0.938, 0.8245], ["O", 0.0112, 0.5002, 0.4105], ["Hf", 0.4786, 0.4827, 0.3892], ["O", 0.7273, 0.2995, 0.3249], ["O", 0.0032, 0.5668, 0.6083], ["O", 0.2265, 0.9312, 0.7711], ["O", 0.794, 0.9925, 0.5927], ["O", 0.1138, 0.3985, 0.6393], ["O", 0.2761, 0.7332, 0.4246], ["O", 0.3582, 0.3706, 0.3276], ["O", 0.3752, 0.5851, 0.4041], ["O", 0.5167, 0.0641, 0.771], ["O", 0.3351, 0.5622, 0.5349], ["O", 0.8069, 0.3638, 0.7734], ["O", 0.0971, 0.2008, 0.2693], ["Hf", 0.1675, 0.34, 0.3314], ["O", 0.7735, 0.2997, 0.5623], ["La", 0.0893, 0.0564, 0.4586], ["O", 0.8297, 0.9073, 0.2975], ["O", 0.6181, 0.7082, 0.5183], ["La", 0.8022, 0.681, 0.4536], ["O", 0.6866, 0.5153, 0.7861], ["La", 0.5828, 0.2838, 0.8062], ["O", 0.1122, 0.839, 0.4645], ["O", 0.3734, 0.2738, 0.8562], ["Hf", 0.807, 0.4861, 0.5681], ["O", 0.3265, 0.1477, 0.4484], ["O", 0.809, 0.2101, 0.4311], ["O", 0.8973, 0.8501, 0.5249], ["O", 0.4517, 0.0347, 0.3647], ["Hf", 0.6552, 0.2138, 0.6297], ["Hf", 0.7598, 0.8025, 0.5838], ["O", 0.9265, 0.3707, 0.2365], ["O", 0.0713, 0.461, 0.5068], ["O", 0.6448, 0.1368, 0.8638], ["Hf", 0.6536, 0.1557, 0.3772], ["O", 0.4582, 0.4514, 0.4703], ["O", 0.2692, 0.2176, 0.7485], ["Hf", 0.3202, 0.6938, 0.3474], ["Hf", 0.2117, 0.3264, 0.6992], ["O", 0.4989, 0.7672, 0.3164], ["La", 0.0222, 0.1736, 0.5914], ["O", 0.1487, 0.2881, 0.411], ["Hf", 0.0038, 0.3227, 0.4416], ["O", 0.1471, 0.0732, 0.5618], ["La", 0.4778, 0.4813, 0.5682], ["O", 0.1091, 0.3172, 0.7717], ["O", 0.4883, 0.9189, 0.6671], ["O", 0.0315, 0.0452, 0.8275], ["O", 0.4707, 0.2696, 0.5576], ["O", 0.0296, 0.1253, 0.6836], ["O", 0.8179, 0.8416, 0.7544], ["O", 0.3206, 0.9801, 0.5596], ["O", 0.0572, 0.5485, 0.7981], ["Hf", 0.5194, 0.2944, 0.4723], ["O", 0.6079, 0.8916, 0.4272], ["Hf", 0.9577, 0.8709, 0.3398], ["O", 0.576, 0.1551, 0.4607], ["La", 0.9513, 0.4508, 0.6931], ["Hf", 0.431, 0.7137, 0.6977], ["La", 0.7242, 0.6204, 0.6977], ["O", 0.2938, 0.2938, 0.6289], ["O", 0.7391, 0.4168, 0.651], ["Hf", 0.4562, 0.687, 0.4768], ["O", 0.3212, 0.6884, 0.6272], ["Hf", 0.8841, 0.5732, 0.8052], ["O", 0.9705, 0.2857, 0.3418], ["Hf", 0.1674, 0.5483, 0.5792], ["Hf", 0.1885, 0.2262, 0.819], ["O", 0.0212, 0.7427, 0.8395], ["La", 0.3545, 0.1565, 0.3367], ["Hf", 0.0965, 0.6464, 0.4677], ["O", 0.4687, 0.1559, 0.6659], ["O", 0.5803, 0.0533, 0.5798], ["O", 0.9004, 0.828, 0.642], ["O", 0.9709, 0.1723, 0.4977], ["La", 0.356, 0.9557, 0.4557], ["La", 0.052, 0.9428, 0.7216], ["O", 0.2191, 0.9576, 0.6585], ["O", 0.364, 0.8272, 0.8501], ["O", 0.2109, 0.7253, 0.5395], ["Hf", 0.672, 0.8534, 0.3574], ["O", 0.8746, 0.8962, 0.4051], ["O", 0.7005, 0.0379, 0.3324], ["La", 0.0709, 0.8269, 0.5723], ["O", 0.1947, 0.519, 0.3136], ["O", 0.5608, 0.835, 0.759], ["O", 0.8086, 0.4316, 0.873], ["Hf", 0.3716, 0.9729, 0.7132], ["La", 0.7113, 0.06, 0.5055], ["H", 0.2239, 0.8403, 0.2929], ["H", 0.2647, 0.0687, 0.2166], ["H", 0.1466, 0.1527, 0.258], ["H", 0.8623, 0.3757, 0.2125], ["H", 0.8174, 0.4682, 0.9092], ["H", 0.6544, 0.1459, 0.9029], ["H", 0.1895, 0.3915, 0.9024], ["H", 0.3836, 0.2968, 0.8946]]}, "definitions": "The barrier for holes is the channel's valence edge less the insulator's, and that for electrons is the insulator's conduction edge less the channel's. By our own rule, the glass's valence edge passes over one filled level for every 20 anions, which in oxides usually puts it 0.2 to 0.7 eV under the highest, and with nitrogen can put it further. Its conduction edge passes over up to as many empty levels that are spread over fewer than ten atoms.", "run_times": ["r²SCAN and HSE06 on the channel in our DFT code, 2 runs (3 to 12 atoms): 24 to 45 s each on 16 vCPUs (AMD EPYC, Intel Xeon).", "melt, quench and vibrations of the glass with PET-MAD, 6 runs (98 atoms): 1,473 to 1,861 s each on 4 vCPUs (AMD EPYC).", "r²SCAN relaxation of the glass in our DFT code, 6 runs (98 atoms): 194 to 507 s each on 16 vCPUs (AMD EPYC, Intel Xeon).", "levels of the glass in our DFT code, once with HSE06 and twice with dielectric-dependent PBE0, 6 runs (98 atoms): 481 to 1,260 s each on 16 vCPUs (AMD EPYC, Intel Xeon).", "melt and quench of the film with PET-MAD, 16 runs (124 atoms): 1,356 to 2,573 s each on 4 vCPUs (AMD EPYC).", "relaxation of the sheet on the film with PET-MAD and D3, 16 runs (160 atoms): 383 to 1,130 s each on 4 vCPUs (AMD EPYC).", "r²SCAN+rVV10 relaxation of the stack in our DFT code, 16 runs (160 atoms): 116 to 248 s each on 16 vCPUs (AMD EPYC, Intel Xeon)."]}